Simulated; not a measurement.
{"formula": "Sc3OsAl3Si2", "space_group": "P-62m", "property": "relaxed structure and formation energy", "method": {"name": "r²SCAN", "program": "dft", "known_error": "On alloys and other crystals with few anions or none in our tests, it missed measured formation enthalpies by 0.05 eV per atom and volumes by 1.5% on average. Its competing phases and elements may have used any of our builds. Put on one zero, their energies agreed within 0.13 meV per atom in nine of ten, but about one magnetic run in fifty ended in another state."}, "notes": ["A learned potential took the relaxation's first steps, and DFT finished it. No distortion of lower symmetry was looked for, except any that an order of spins or orbitals brings, so the crystal may be unstable against one.", "The values with spin–orbit coupling rest on a further run, with no atom moved. All the others leave it out.", "The hull is built from a list of measured and predicted phases of these elements, in the same method. Most of those were relaxed by a learned potential and then loosely by DFT, which in a few left the potential's cell as it was.", "In our tests the cohesive energies of 22 transition metals missed by 0.4 eV per atom on average, and a compound carries its elements' errors in proportion.", "The states at the Fermi level are averaged over about 0.1 eV.", "The formation energy is relative to hcp Sc (ferromagnetic in r²SCAN, unlike the real metal; the moments lower that metal by about 40 meV per Sc atom), hcp Os, fcc Al and diamond Si.", "Our list of phases has no other structure of this formula, so none was compared."], "structure": {"cell": {"a": 6.59, "c": 4.101}, "sites": [["Sc", "3f", 0.4242, 0, 0], ["Os", "1a", 0, 0, 0], ["Al", "3g", 0.7638, 0, 0.5], ["Si", "2d", "1/3", "2/3", 0.5]], "relaxed_in": "r²SCAN", "before_relaxation": {"source": "a calculated one from the Alexandria database", "space_group": "P-62m", "cell": {"a": 6.617, "c": 4.094}, "sites": [["Sc", "3f", 0.4237, 0, 0], ["Os", "1a", 0, 0, 0], ["Al", "3g", 0.7622, 0, 0.5], ["Si", "2d", "1/3", "2/3", 0.5]]}}, "values": {"formation_energy_eV_per_atom": -0.785, "energy_above_hull_meV_per_atom": 0, "cohesive_energy_eV_per_atom": 5.26, "band_gap_eV": 0.0, "states_at_fermi_level_per_eV_per_atom": 0.21, "unenhanced_sommerfeld_coefficient_mJ_per_K2_per_mol_of_atoms": 0.5, "density_g_per_cm3": 4.98, "volume_Å3_per_atom": 17.14, "magnetic_order": "none", "formation_energy_with_spin_orbit_eV_per_atom": -0.782, "band_gap_with_spin_orbit_eV": 0.0, "states_at_fermi_level_with_spin_orbit_per_eV_per_atom": 0.21, "dimensions_of_bonding": 3, "is_polar": false, "nearest_neighbours_Å": {"Os–Al": 2.57, "Al–Si": 2.58, "Sc–Os": 2.8}, "neighbours": {"Sc": "1 Os at 2.80 Å, 4 Si at 2.84 Å, 6 Al (2 at 3.03 and 4 at 3.18 Å) and 4 Sc at 3.41 Å", "Os": "6 Al at 2.57 Å and 3 Sc at 2.80 Å", "Al": "2 Os at 2.57 Å, 2 Si at 2.58 Å, 2 Al at 2.70 Å and 6 Sc (2 at 3.03 and 4 at 3.18 Å)", "Si": "3 Al at 2.58 Å and 6 Sc at 2.84 Å"}, "shortest_distances_of_other_pairs_Å": {"Si–Si": 3.8}, "lowest_mixture_of_other_formulas": [{"formula": "ScOsAl3", "space_group": "Pm-3m", "share_of_atoms": 0.556, "formation_energy_eV_per_atom": -0.646, "structure_is_from": "Alexandria"}, {"formula": "ScSi", "space_group": "Cmcm", "share_of_atoms": 0.444, "formation_energy_eV_per_atom": -0.87, "structure_is_from": "the Materials Project"}], "energy_above_that_mixture_meV_per_atom": -40}, "notes_on_the_results": {"notes": ["The relaxed crystal is itself among the listed phases, one from Alexandria.", "No lower state came from starting with parallel spins.", "It has no gap, as the valence and conduction bands overlap, by at least 0.57 eV.", "With spin–orbit coupling it has no gap, as the valence and conduction bands overlap by at least 0.64 eV. Without it there is none, as they overlap by at least 0.57 eV. The two overlaps come from different k-points, so a change in them needn't all be the coupling's."]}, "run_times": {"relaxation_and_ground_state": ["The learned potential PET-MAD, first guess at the structure, which DFT may not use (9 atoms): 11 s on 4 vCPUs (AMD EPYC).", "r²SCAN single point, 5 runs (9 atoms): from 4 s (243 k-points, light settings) to 9 s (768 k-points) on 4 vCPUs (AMD EPYC), summing to 33 s.", "r²SCAN relaxation (9 atoms, 324 k-points, 5 steps): 10 s on 4 vCPUs (AMD EPYC).", "r²SCAN single point with band energies, 2 runs (9 atoms, 360 k-points): 6 s (bands at 13 k-points) and 10 s (bands at 134 k-points) on 4 vCPUs (AMD EPYC).", "r²SCAN single point with band energies (9 atoms, 360 k-points, bands at 409 k-points): 7 s on 16 vCPUs (Intel Xeon).", "r²SCAN single point with density of states (9 atoms, 175 k-points, 1,400-point k-mesh for the density of states): 8 s on 4 vCPUs (AMD EPYC).", "r²SCAN+SOC single point with density of states (9 atoms, 175 k-points, 1,400-point k-mesh for the density of states): 19 s on 16 vCPUs (Intel Xeon).", "r²SCAN+SOC single point with band energies (9 atoms, 175 k-points, bands at 11 k-points): 5 s on 16 vCPUs (AMD EPYC).", "Together these used 13 vCPU-minutes."]}}